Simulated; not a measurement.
{"material": "amorphous Si₇₆Zr₂₄ oxynitride with 25% N", "nominal_atomic_percent": {"N": 16.0, "O": 48.0, "Si": 27.36, "Zr": 8.64}, "how_its_cells_were_made": "The learned potential PET-MAD-S 1.6 cooled 6 melts of about 100 atoms (starting temperature 3900 to 4200 K) at 86 to 93 K/ps, with its pressure corrected to DFT's, to 45% of their starting temperature, and then to 300 K in a few ps. VASP, in r²SCAN+rVV10 without spin, then relaxed each glass's atoms and volume at 0 K. Springs kept the hot anions from pairing. So fast a quench leaves more disorder than a real glass has, and the composition may really crystallise or unmix.", "cell": "Number 5 of 6. One cell's values scatter about the glass's.", "atoms_in_the_cell": {"N": 16, "O": 48, "Si": 28, "Zr": 8}, "structure": {"method": "A learned potential's quench, last relaxed in r²SCAN+rVV10 by our DFT code.", "cubic_cell_side_angstrom": 10.954, "positions_angstrom": {"N": [[0.66, 2.86, 0.07], [5.12, 10.24, 9.68], [10.18, 5.03, 1.37], [0.43, 5.44, 9.63], [2.43, 10.53, 4.95], [9.27, 7.51, 0.02], [10.31, 1.39, 8.9], [1.18, 6.14, 7.11], [9.86, 9.58, 1.88], [9.39, 4.75, 4.23], [7.53, 1.49, 5.51], [1.3, 0.23, 2.46], [9.86, 10.76, 4.55], [9.45, 6.85, 8.13], [2.7, 2.76, 2.96], [3.56, 3.19, 0.55]], "O": [[9.86, 1.96, 6.05], [7.65, 2.77, 1.93], [1.51, 8.73, 2.81], [10.17, 4.22, 7.28], [7.29, 6.14, 9.68], [3.99, 5.34, 7.16], [1.17, 8.85, 6.69], [4.97, 2.35, 5.73], [7.94, 6.86, 4.96], [1.7, 6.63, 1.02], [2.18, 7.22, 4.83], [4.36, 8.83, 7.35], [7.62, 5.79, 1.29], [5.77, 1.13, 3.4], [6.59, 10.01, 7.33], [5.18, 10.7, 5.37], [6.33, 7.47, 2.9], [0.71, 9.22, 0.32], [0.88, 0.57, 6.62], [7.44, 8.6, 9.29], [3.68, 5.3, 2.53], [5.44, 7.06, 0.5], [5.88, 1.18, 0.79], [9.45, 1.29, 0.53], [2.78, 10.59, 7.98], [3.52, 0.09, 1.0], [7.78, 9.3, 3.91], [5.74, 4.49, 10.92], [10.16, 2.58, 2.78], [9.43, 3.64, 10.17], [5.82, 8.23, 5.36], [7.72, 0.27, 9.28], [3.48, 5.33, 9.88], [9.78, 9.82, 9.74], [10.55, 7.21, 5.15], [2.03, 3.6, 7.55], [3.89, 8.18, 2.51], [9.16, 10.64, 7.17], [4.74, 3.13, 8.94], [2.98, 8.42, 9.57], [1.02, 2.72, 5.1], [2.73, 4.6, 5.19], [0.95, 4.71, 3.33], [7.05, 4.26, 6.79], [9.42, 7.05, 2.8], [5.38, 3.42, 2.51], [8.26, 0.53, 2.64], [5.67, 9.59, 1.35]], "Si": [[10.01, 9.03, 0.18], [10.17, 2.19, 10.35], [4.34, 4.0, 10.25], [6.19, 2.07, 2.13], [8.94, 0.58, 5.82], [2.45, 5.0, 6.79], [9.27, 0.05, 8.75], [3.87, 3.76, 2.13], [1.94, 3.66, 4.17], [5.47, 9.44, 6.34], [10.77, 4.41, 10.81], [5.36, 8.05, 1.77], [8.93, 1.81, 1.96], [5.92, 1.21, 5.04], [3.79, 9.51, 8.73], [6.71, 9.99, 8.95], [1.02, 7.41, 5.94], [5.04, 10.78, 0.4], [0.6, 9.71, 1.89], [6.98, 7.96, 4.28], [1.94, 10.28, 6.6], [6.52, 5.87, 0.11], [8.44, 7.26, 9.36], [9.12, 6.39, 1.33], [9.37, 6.47, 4.34], [8.96, 10.15, 3.23], [10.65, 5.72, 8.08], [10.34, 4.26, 2.9]], "Zr": [[5.18, 3.76, 7.12], [8.61, 3.62, 5.88], [2.36, 6.71, 2.88], [3.08, 10.09, 3.14], [2.14, 1.84, 1.1], [2.1, 6.67, 10.1], [0.44, 2.44, 7.38], [0.7, 0.82, 4.45]]}}, "density": {"method": "The volume that VASP's r²SCAN+rVV10 gave after the learned potential's quench.", "known_error": "It was 4% from the measured density (root mean square) in 45 oxide glasses and dense films.", "g_per_cm3": 3.17}, "thermal_conductivity": {"method": "Calculated by the harmonic theory of Allen and Feldman, in r²SCAN+rVV10 without spin, by our plane-wave PAW DFT code. That relaxed the cell's atoms again at its volume, to 0.003 eV/Å, and found its force constants by perturbation theory, at 500 eV and Γ. They were interpolated to 4×4×4 wavevectors, with the long-ranged forces of the Born charges. A mode's diffusivity sums its couplings to the others by the heat flux, and we gave that sum's delta function a Gaussian's standard deviation of 1.5 meV, which is four spacings of the lower half of the modes. The modes have Bose–Einstein statistics, and the structure is frozen at every temperature. Anharmonicity, the long free paths of sound waves, any electrons' heat and a film's interfaces are left out.", "known_error": "It usually reads low, and it failed its check on films. For about 55 bulk oxide glasses at room temperature, it gave a median 0.8 of the measured value, and 0.65 to 1.1 for eight in ten. About a quarter of those were measured as diffusivities, which we multiplied by our own heat capacities. For 19 oxide and nitride films the median was 0.8 too, but that range was 0.5 to 1.6, and it predicted the changes between one laboratory's films no better than assuming none. In–Zn and In–Ga–Zn oxides read 0.45 to 0.75, and no oxide of Hf or Zr could be checked. Other temperatures are nearly unchecked, and the cold values can be much lower still, as Si₃N₄'s was at 100 K.", "at_300_k_w_per_m_k": 0.841, "along_x_y_and_z_at_300_k_w_per_m_k": [0.76, 0.828, 0.936], "by_temperature_w_per_m_k": {"100 K": 0.397, "150 K": 0.564, "200 K": 0.684, "250 K": 0.773, "300 K": 0.841, "400 K": 0.936, "500 K": 0.996, "600 K": 1.03}}, "dielectric_response": {"method": "Perturbation theory in r²SCAN+rVV10 by our DFT code, on a shifted 2×2×2 mesh, with the ions' part from the harmonic modes at Γ. One soft mode can dominate that part in a cell.", "known_error": "These weren't themselves checked against measurements. In 356 oxide cells both constants were a median 2% above those of a method in VASP, whose static constant erred by about 25% against measured oxides. That one was 1.6 to 1.8 times too high for five of nine films with much La or Zr, and only 0.4 to 0.6 of the four highest measured constants, those of Nb₂O₅, SrTa₂O₆, LaLuO₃ and a bismuth borate.", "electronic_dielectric_constant": 3.16, "static_dielectric_constant": 7.4, "mean_born_charges_e": {"N": -2.28, "O": -1.91, "Si": 3.32, "Zr": 4.38}}, "run_times": ["r²SCAN+rVV10 relaxation, perturbation theory with a field and Allen–Feldman sums in our DFT code (100 atoms): 397 s on 16 vCPUs (AMD EPYC)."]}